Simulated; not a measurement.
{"formula": "In2(CN2)3", "space_group": "R-3c", "property": "point defect", "of": {"defect": "N on In's site"}, "method": {"name": "DD-RSH-CAM supercell at one k-point, with the atoms held where r²SCAN left them after a search in PBEsol, and corrected for its size", "program": "VASP 6.6.1, with our DFT code for the band gap and the permittivities, and pydefect 0.10.1 for the correction"}, "notes": ["Charges from +2 to −2 were calculated, in a supercell of 66 atoms whose images lie 10.3 Å apart. There, at one mean-value k-point, away from Γ, VASP relaxed 19 defect structures with PBEsol, and then, with r²SCAN, the best at each charge that the defect held. A relaxation stops, often at its first step in the second functional, once it is predicted to gain under 4 meV more in the first or 8 meV in the second, and that gain is counted. One that runs out of steps may have up to 50 meV left. The size correction (after Kumagai and Oba) uses a static permittivity of 6.3 to 14.2 by axis.", "The remaining notes are on the crystal's structure and ground state.", "The gap in r²SCAN is typically 20 to 30% too narrow, by our tests."], "caution": "Some of these results are doubtful; see the notes after them.", "values": {"host_band_gap_eV": 4.69, "stable_charges": [2, 0, -1, -2], "further_charges_may_be_stable": true, "transition_levels": [{"charges": "+2/0", "above_valence_band_eV": 0.99, "below_conduction_band_eV": 3.7}, {"charges": "0/-1", "above_valence_band_eV": 2.67, "below_conduction_band_eV": 2.02}, {"charges": "-1/-2", "above_valence_band_eV": 3.96, "below_conduction_band_eV": 0.73}]}, "structure": {"cell": {"a": 6.094, "c": 28.914}, "sites": [["In", "12c", 0, 0, 0.1638], ["C", "18e", 0.303, 0, 0.25], ["N", "36f", 0.0047, 0.3987, 0.9574]], "relaxed_in": "r²SCAN", "starting_structure": "a calculated one from the Alexandria database"}, "ground_state": {"method": "r²SCAN", "program": "our DFT code", "energy_above_hull_meV_per_atom": 0, "magnetic_order": "none"}, "notes_on_the_results": {"notes": ["VASP then ran DD-RSH-CAM on five of the defect's structures and on the perfect cell, with the atoms held. Those are the states that were stable in r²SCAN or might become so, and the hybrid hasn't tested any other charge. The valence-band top is the perfect cell's highest level, moved by r²SCAN's step from its k-point to the true top, and the gap of 4.7 eV is DD-RSH-CAM's by our DFT code. DD-RSH-CAM's share of exact exchange falls from 100% at short range to 26% at long range, which is the inverse of the crystal's electronic permittivity, and is half way between at 0.4 Å.", "As the Fermi level rises through the gap, the defect's charge goes from +2 to 0, then −1, then −2. (+2/0) lies 0.99 eV above the valence-band top and 3.70 eV below the conduction-band bottom. It takes more than one electron at once, but there the charge +1 lies 0.07 eV higher, so near that a negative U isn't shown. (0/−1) lies 2.67 eV above the valence-band top and 2.02 eV below the conduction-band bottom. (−1/−2) lies 3.96 eV above the valence-band top and 0.73 eV below the conduction-band bottom.", "Counting from the valence-band top, the study from r²SCAN's energies, in HSE06's gap of 3.4 eV, has (+2/0) at 0.27 eV; (0/−1) at 1.88 eV; (−1/−2) at 2.84 eV. That puts (+2/0) 3.10 eV, (0/−1) 1.48 eV and (−1/−2) 0.53 eV below HSE06's conduction-band bottom.", "At a charge of +2, it has 3 N at 1.31 to 1.35 Å, where In had 6 N at 2.21 to 2.27 Å (of which 3 N are now 3.30 to 3.40 Å away), and lies 1.4 Å off the site, and 2 N atoms have moved 0.9 Å off their sites. At a charge of 0, it has 2 N at 1.30 Å, where In had 6 N at 2.21 to 2.27 Å (of which 4 N are now 2.82 to 4.28 Å away), and lies 1.9 Å off the site, and one N atom has moved 1.3 Å off its site. At a charge of −1, with one unpaired electron and 67% of the atoms' spin on one N, it has 2 N at 1.33 to 1.38 Å, where In had 6 N at 2.21 to 2.27 Å (of which 4 N are now 2.86 to 4.44 Å away), and lies 2.0 Å off the site, and 2 N atoms have moved 0.9 to 1.2 Å off their sites. At a charge of −2, it has 2 N at 1.37 to 1.45 Å, where In had 6 N at 2.21 to 2.27 Å (of which 4 N are now 3.05 to 4.72 Å away), and lies 2.3 Å off the site, and 2 N atoms have moved 0.9 Å off their sites.", "At a charge of +2, DD-RSH-CAM leaves a force of 2.6 eV/Å, net of any in the perfect cell, on an atom, so that state might gain up to some tenths of an eV by relaxing.", "At a charge of −1 and −2 it has moved so far that it is really an interstitial beside a vacancy. Only the nearest neighbours are listed, so longer bonds may be left out.", "In the study in r²SCAN, the last hole at a charge of +2 is bound hardly more deeply, if at all, than one that traps itself in the perfect crystal, which gains 0.27 eV with its self-interaction avoided. So it may belong or pass to the host, and that charge may not be stable."], "on_the_method": {"known_error": "This sort of defect wasn't checked systematically, but donors' levels deeper than 0.1 eV were 0.4 eV from measured ones on average, and anion vacancies' 0.2 eV."}}, "run_times": {"this_property": ["Our DFT code, r²SCAN DFPT permittivity and Born charges with their ground state (22 atoms, 49 k-points, further k-points of its own for the field's response): 22 s on 16 vCPUs (AMD EPYC).", "Our DFT code, RPA@r²SCAN dielectric matrix at one q-point with its ground state (22 atoms, 4 k-points, 1,293 empty bands, 150 eV screening cutoff): 50 s on 16 vCPUs (Intel Xeon).", "Our DFT code, DD-RSH-CAM single point (22 atoms, 32 k-points): 29 s on 16 vCPUs (AMD EPYC).", "Our DFT code, DD-RSH-CAM's screened stand-in single point with band energies (22 atoms, 32 k-points, bands at 1 k-point): 35 s on 16 vCPUs (AMD EPYC).", "Our DFT code, r²SCAN single point (22 atoms, 32 k-points): 6 s on 4 vCPUs (Intel Xeon Platinum 8375C).", "Our DFT code, HSE06 single point with band energies (22 atoms, 32 k-points, bands at 1 k-point): 28 s on 16 vCPUs (AMD EPYC).", "Our DFT code, r²SCAN single point with band energies (22 atoms, 64 k-points, bands at 4 k-points): 2 s on one H100 GPU.", "Our DFT code, r²SCAN DFPT Γ-point phonons, permittivity and Born charges with their ground state (22 atoms, 49 k-points, further k-points of its own for the field's response): 2.1 min on 4 vCPUs (AMD EPYC).", "pydefect, finite-size charge corrections, 24 runs: 2 to 3 s each on 4 vCPUs, summing to 54 s.", "Its runs, timed or not, include those on the perfect crystal, and the semilocal search for the defect's structures."]}}